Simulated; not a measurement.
{"formula": "Ca2Ru2Ge2C", "space_group": "C2/m", "property": "electric field gradients and quadrupole couplings", "method": {"name": "r²SCAN", "program": "dft", "known_error": "In our tests on 74 crystals, 83 quadrupole couplings of various elements lay typically 10% from the measured ones, and within 25% four times in five, though small ones can be far off."}, "notes": ["The gradients are for atoms at rest. Vzz is the tensor's principal value of largest size. A coupling is the size of eQVzz/h, for the isotope's tabulated quadrupole moment Q (Stone, IAEA, INDC(NDS)-0833, 2021)."], "caution": "Some of these results are doubtful; see the notes after them.", "values": {"sites": {"Ca": {"Vzz_1e21_V_per_m2": -0.5, "asymmetry": 0.89, "Vzz_axis": "at 70° to its shortest bond (to C)", "isotope": "43Ca", "quadrupole_coupling_size_MHz": 0.493, "highest_NQR_line_MHz": 0.097}, "Ru": {"Vzz_1e21_V_per_m2": 2.14, "asymmetry": 0.55, "isotope": "101Ru", "quadrupole_coupling_size_MHz": 23.9, "highest_NQR_line_MHz": 6.8}, "Ge": {"Vzz_1e21_V_per_m2": 10.1, "asymmetry": 0.63, "isotope": "73Ge", "quadrupole_coupling_size_MHz": 47.9, "highest_NQR_line_MHz": 7.72}, "C": {"Vzz_1e21_V_per_m2": -3.47, "asymmetry": 0.43}}}, "structure": {"cell": {"a": 11.036, "b": 4.144, "c": 7.148, "beta": 129.12}, "sites": [["Ca", "4i", 0.4353, 0, 0.7048], ["Ru", "4i", 0.1977, 0, 0.0893], ["Ge", "4i", 0.1582, 0, 0.7087], ["C", "2a", 0, 0, 0]], "relaxed_in": "r²SCAN", "starting_structure": "a calculated one from the Alexandria database"}, "ground_state": {"method": "r²SCAN", "program": "dft", "energy_above_hull_meV_per_atom": 0, "magnetic_order": "none"}, "notes_on_the_results": {"notes": ["At Ru, Ge and C, a coarser mesh of k-points may change the gradient by up to a quarter, or by 0.04 × 10²¹ V/m² where it is small.", "Where the asymmetry is near 1, Vzz's sign and axis say little."]}, "run_times": {"this_property": ["r²SCAN single point with electric field gradients, 2 runs (7 atoms): 16 s (1,512 k-points) and 27 s (3,200 k-points) on 16 vCPUs (AMD EPYC)."]}}